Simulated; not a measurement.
{"formula": "PdAgZn4", "space_group": "Cmmm", "property": "Bader charges", "method": {"name": "r²SCAN, with Bader's analysis of the density", "program": "our DFT code", "known_error": "In our tests on over 100 crystals, our DFT code's and VASP's mean charges of an element differed by 0.01 e in the median, and by about 0.3 e at most, in perchlorates, where our DFT code's match a calculation with all the electrons."}, "notes": ["A Bader charge is not an oxidation state: in a salt it's usually smaller, and in an alloy it also counts how the atoms share the space.", "Our own script averages the atoms' charges, and gives any maximum of the density on a bond between two like atoms of a non-metal or metalloid to those atoms.", "Electrons between the atoms, as in an electride, count as an atom's unless the density has a maximum there."], "structure": {"cell": {"a": 4.403, "b": 8.952, "c": 4.391}, "sites": [["Pd", "2a", 0, 0, 0], ["Ag", "2c", 0.5, 0, 0.5], ["Zn", "4i", 0, 0.3282, 0], ["Zn", "4j", 0, 0.1674, 0.5]], "relaxed_in": "r²SCAN", "starting_structure": "a calculated one from the Alexandria database"}, "values": {"mean_charges_e": {"Pd": -0.62, "Ag": -0.28, "Zn": 0.22}, "mean_basin_volumes_Å3": {"Pd": 17.9, "Ag": 16.9, "Zn": 12.9}}, "ground_state": {"method": "r²SCAN", "program": "our DFT code", "energy_above_hull_meV_per_atom": 49, "magnetic_order": "none"}, "repeats": [{"of": "Bader's analysis", "report": ["The program critic2 divided VASP's r²SCAN density of our DFT code's structure among the atoms by Bader's method.", "Bader charges, in e, as each element's mean: Pd −0.61, Ag −0.28 and Zn +0.22."]}], "run_times": {"this_property": ["Our DFT code, r²SCAN single point with Bader charges (6 atoms, 1,024 k-points): 17 s on 4 vCPUs (AMD EPYC)."]}}